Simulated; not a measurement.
{"formula": "Mg5VO6", "space_group": "C2/m", "property": "magnetic ordering temperature, exchange couplings and magnons", "method": {"name": "r²SCAN+U (U = 1 eV on V) fit to collinear orders' energies, with a classical Monte Carlo", "program": "The DFT code and UppASD 6.0.2", "known_error": "On oxides and fluorides with a U it was mostly too low, and came within a quarter of the measured ordering temperature for 7 of 9 in our first test but only 1 of 11 in a second, where it gave 0.1 to 2 times the measured one, and it was far too high for a ferromagnetic iodide."}, "notes": ["These values belong to the calculated collinear order, which may well not be the real one, and another order would have others.", "The couplings are from the energies of collinear orders, with the relaxed crystal held. 10 runs were made, in cells of up to 24 atoms. The k-meshes have 45 to 48 points.", "They are fitted to E = −Σ J e·e over pairs of unit vectors, so a positive J favours parallel spins. There are 5 couplings, out to 6.7 Å, which take in those of longer bonds. They have as many terms as there are energies, so nothing tests the fit.", "The model leaves out anisotropy, which can hold a collinear order against a small gain.", "The Curie–Weiss temperature is much rougher than an ordering temperature, and can have the wrong sign where couplings compete.", "A coupling's neighbours are the number of such pairs that an atom of its first site has, on average.", "With the same couplings, quantum spins S would have mean-field and Curie–Weiss temperatures (S + 1)/S times as large as these classical ones.", "With a U the couplings and magnons may still be too strong. Classical spins order too low, which can hide that in the temperature.", "The remaining notes are on the crystal's structure and ground state.", "In our tests on oxides, the gap in r²SCAN with a U missed measured ones by 0.5 eV on average, and was about as often too wide as too narrow.", "r²SCAN+U can choose the wrong magnetic order, or give one to a crystal that really has none."], "caution": "Some of these results are doubtful; see the notes after them.", "values": {"neel_temperature_K": 5.7, "mean_field_temperature_K": 11, "curie_weiss_temperature_K": -21, "model_keeps_the_order": false, "magnon_bandwidth_meV": null, "mean_spins_with_what_they_induce_μB": {"V": 3.0}, "chief_couplings": [{"pair": "V–V", "distance_Å": 5.18, "neighbours": 8, "spins": "75% opposed", "J_meV": -0.55}, {"pair": "V–V", "distance_Å": 5.98, "neighbours": 2, "spins": "opposed", "J_meV": -0.35}, {"pair": "V–V", "distance_Å": 6.69, "neighbours": 4, "spins": "parallel", "J_meV": -0.05}]}, "structure": {"cell": {"a": 5.18, "b": 8.975, "c": 5.178, "beta": 109.46}, "sites": [["Mg", "2a", 0, 0, 0], ["Mg", "4g", 0, 0.3336, 0], ["Mg", "4h", 0, 0.1669, 0.5], ["V", "2d", 0, 0.5, 0.5], ["O", "4i", 0.2454, 0, 0.755], ["O", "8j", 0.2457, 0.1698, 0.2471]], "relaxed_in": "r²SCAN+U (U = 1 eV on V)", "starting_structure": "a calculated one from the Alexandria database"}, "ground_state": {"method": "r²SCAN+U", "program": "dft", "energy_above_hull_meV_per_atom": 10, "magnetic_order": "antiferromagnetic"}, "notes_on_the_results": {"notes": ["All of one atom's couplings add up to: V +2.73 meV. In such a sum each counts as positive where it favours this order. In the model, parallel spins lie 4.0 meV per spin above this order, with the structure held.", "Cooled in UppASD, the model ends in a spiral or canted state, under 0.01 meV per spin below this order. That gain is 0.3% of the cooled state's energy. In that state the V–V pairs at 5.18 Å that are parallel in this order have a mean cosine of +0.57, and the V–V pairs at 5.18 Å that are opposed in this order have a mean cosine of −0.89.", "In a classical Monte Carlo (UppASD) the cooled state orders at 5.7 K, against 11 K in mean field. That state isn't the collinear order that was calculated, but is nearly level with it and has no net moment either, so its temperatures are taken for the crystal's. Couplings that oppose this order cancel 32% of those that favour it. The Monte Carlo's figure is sensitive to errors in that share.", "The remaining notes are on the crystal's structure and ground state.", "The lowest calculated mixture of competing phases rests on the fitted energy of V, with which that metal's compounds are usually off by 0.1 eV for each of its atoms, and seldom by over 0.3. Alloys and other metal-rich compounds of V are left out in r²SCAN+U, and one of them might lower the mixture."]}, "run_times": {"this_property": ["r²SCAN+U single point, 6 runs (24 atoms, spin-polarised): from 10 s to 20 s (both of those: 45 k-points) on 4 vCPUs (AMD EPYC), summing to 84 s.", "r²SCAN+U single point, 4 runs (24 atoms, 48 k-points, spin-polarised): 8 to 9 s each on 16 vCPUs, summing to 34 s.", "UppASD, classical Heisenberg Monte Carlo temperature scan with the model's ground state (2 spins and 14 couplings per cell, supercells of some thousands of spins): 2.0 min on 16 vCPUs (AMD EPYC).", "Together these used 47 vCPU-minutes."]}}